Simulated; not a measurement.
{"formula": "Ca2BiPdO6", "space_group": "P2_1/c", "property": "optical response and colour of a metal", "method": {"name": "r²SCAN", "program": "dft", "known_error": "In our tests on 21 metals, its reflectance near 633 nm missed the measured one by 4 percentage points in the median, but by 19 to 28 in copper, TiN and AuAl₂, and in an earlier test by 38 in VN."}, "notes": ["The spectrum is that of independent particles, without local fields or spin–orbit coupling. The free electrons' damping isn't calculated, but taken as 0.1 eV. The transitions between bands are smeared by 0.1 eV, and their lifetimes, which would smooth peaks and dips, are left out.", "A reflectance is a flat surface's at normal incidence, and the colour is that of its mirror reflection in daylight. They and ε are means over polarisations. The film is free-standing and has that mean ε, and the sunlight is AM1.5G. The sphere is far smaller than the wavelength, and a value for a range is a mean over photon energy. The dip is the lowest clear local minimum from 390 to 750 nm, and its place is only rough.", "The lowest plasmon is taken as the first energy at which ε₁ rises through zero with an ε₂ under 2, or under 5 if that zero is sharp. The strongest peak of energy loss can lie far higher."], "values": {"unscreened_plasma_energy_of_free_electrons_eV": 2.18, "least_unscreened_plasma_energy_over_polarisations_eV": 2.01, "polarisation_of_plasmon_and_onset": "in the direction in which the crystal conducts best", "lowest_plasmon_eV": 0.65, "interband_onset_eV": 0.8, "width_of_clear_window_above_plasmon_eV": 0.15, "reflectance_percent": {"450 nm": 33, "550 nm": 27, "633 nm": 23, "650 nm": 24}, "permittivity_at_633_nm": {"ε1": 5.5, "ε2": 4.2}, "dip_in_reflectance": {"wavelength_nm": 610, "reflectance_percent": 22}, "interband_ε2": {"0.5 eV": 0.05, "0.75 eV": 0.48, "1 eV": 5.9, "1.25 eV": 7.3, "1.5 eV": 4.2, "2 eV": 3.9, "3 eV": 6.6, "5 eV": 3.0}, "colour_CIELAB": {"L*": 58, "a*": -3, "b*": -9, "C*": 10}, "sunlight_absorbed_by_an_opaque_piece_percent": 72, "daylight_through_a_10_nm_film_percent": 59, "width_of_hyperbolic_range_eV": 0.0, "absorption_of_a_small_sphere_in_water_um2_per_um3": {"400 to 700 nm": 13, "700 to 1350 nm": 6.9}, "mean_interband_ε2_from_800_to_2500_nm": 3.9}, "structure": {"cell": {"a": 5.558, "b": 5.783, "c": 9.622, "beta": 124.31}, "sites": [["Ca", "4e", 0.2711, 0.0615, 0.7523], ["Bi", "2a", 0, 0, 0], ["Pd", "2d", 0.5, 0, 0.5], ["O", "4e", 0.1456, 0.0463, 0.2595], ["O", "4e", 0.263, 0.6939, 0.0594], ["O", "4e", 0.371, 0.2052, 0.0576]], "relaxed_in": "r²SCAN", "starting_structure": "a calculated one from the Alexandria database"}, "ground_state": {"method": "r²SCAN", "program": "dft", "energy_above_hull_meV_per_atom": 45, "magnetic_order": "none"}, "notes_on_the_results": {"notes": ["The free electrons' plasma energy is 2.18 eV (2.3 along b, 2.3 at 19° from a and 2.0 at 15° from c). The plasmon is given for light polarised in the direction in which the crystal conducts best. With the transitions between bands, the lowest plasmon lies at 0.65 eV, where that polarisation's ε₁ rises through zero and ε₂, with the free electrons' part, is 2.0.", "Up to 8 eV, the mean ε₂ of the transitions between bands has local peaks of 8.1 at 1.2 eV and 8.4 at 2.7 eV. For light polarised in the direction in which the crystal conducts best, the ε₂ of the transitions between bands first reaches 1 at 0.80 eV. It stays under 1 from the plasmon up to 0.80 eV, which is a clear window of 0.15 eV.", "Between 0.5 and 5 eV, a small sphere of it in water absorbs with its most prominent peak at 0.59 eV, where its cross-section for each volume is 19 μm² per μm³ and ε is −4.2 + 2.4i for the polarisation that absorbs most. By 5 eV that cross-section has risen further, to 57. The sphere's plasmon needs ε₁ near −3.5 and a small ε₂.", "From 0.61 eV to 0.68 eV, ε₁ is negative for one polarisation and positive for another. But to count as hyperbolic it has to be larger in size than ε₂ in both, and no such range is 0.05 eV wide. Within that stretch it comes nearest at 0.64 eV, where ε is −1.7 + 1.9i at 21° from a and 1.4 + 1.6i at 14° from c."]}, "run_times": {"this_property": ["r²SCAN single point with independent-particle optics (20 atoms, 252 k-points, 111 empty bands, k·p interpolation between the k-points): 65 min on 16 vCPUs (AMD EPYC)."]}}